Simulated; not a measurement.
{"formula": "Na4ReO5", "space_group": "P-1", "property": "magnetic ground state among collinear orders", "method": {"name": "r²SCAN", "program": "dft", "known_error": "On insulators without a U in our tests, it told rightly whether a magnet has a net moment or is an antiferromagnet in 124 of 135, missed measured ordered moments by 0.4 μB on average, and gave an order to 9 of 22 that really have none. Its competing phases and elements may have used any of our builds. Put on one zero, their energies agreed within 0.13 meV per atom in nine of ten, but about one magnetic run in fifty ended in another state."}, "notes": ["The moments are spins alone, and a site's is that within a sphere whose radius is about 0.4 of its atom's shortest bond. That holds only a third to three quarters of a 4d or 5d ion's spin.", "A label such as O2 counts that element's sites, in the structure's order.", "The values with spin–orbit coupling rest on a further run, with no atom moved and the spins started along c. All the others leave it out.", "The magnetic orders were compared without spin–orbit coupling, which is strong on Re, and can change which is lowest."], "caution": "Some of these results are doubtful; see the notes after them.", "values": {"magnetic_order": "ferromagnetic", "kind_of_order_is_decided_in_this_method": true, "net_moment_μB_per_formula_unit": 1.0, "magnetisation_T": 0.099, "site_moments_μB": {"Re": 0.42, "O2": 0.09, "O4": 0.04, "O5": 0.1}, "with_spin_orbit": {"sizes_of_spin_moments_μB": {"Re": 0.4}, "net_spin_moment_μB_per_formula_unit": 0.96}, "without_it_on_the_same_k_points": {"sizes_of_spin_moments_μB": {"Re": 0.42}, "net_spin_moment_μB_per_formula_unit": 1.0}, "list_of_orders": [{"order": "parallel spins", "energy_meV_per_magnetic_atom": 0}, {"order": "spins opposed in none of the Re–Re pairs at 3.24 Å, none at 5.50 Å, none at 5.54 Å and all at 5.62 Å", "energy_meV_per_magnetic_atom": 1.7}, {"order": "spins opposed in none of the Re–Re pairs at 3.24 Å, none at 5.50 Å, all at 5.54 Å and none at 5.62 Å", "energy_meV_per_magnetic_atom": 2.6}, {"order": "spins opposed in none of the Re–Re pairs at 3.24 Å, all at 5.50 Å, none at 5.54 Å and none at 5.62 Å", "energy_meV_per_magnetic_atom": 2.8}, {"order": "spins opposed in all of the Re–Re pairs at 3.24 Å, none at 5.50 Å, none at 5.54 Å and none at 5.62 Å", "energy_meV_per_magnetic_atom": 6.9}]}, "structure": {"cell": {"a": 5.597, "b": 5.622, "c": 8.457, "alpha": 109.07, "beta": 101.81, "gamma": 101.42}, "sites": [["Na", "1a", 0, 0, 0], ["Na", "1f", 0.5, 0, 0.5], ["Na", "2i", 0.0916, 0.2003, 0.7018], ["Na", "2i", 0.2008, 0.4003, 0.4016], ["Na", "2i", 0.2994, 0.5777, 0.0959], ["Re", "2i", 0.3977, 0.8013, 0.7966], ["O", "2i", 0.1154, 0.6405, 0.8482], ["O", "2i", 0.1895, 0.8127, 0.5913], ["O", "2i", 0.3107, 0.0163, 0.2339], ["O", "2i", 0.3779, 0.1615, 0.9619], ["O", "2i", 0.4412, 0.4705, 0.6778]], "relaxed_in": "r²SCAN", "starting_structure": "a calculated one from the Open Quantum Materials Database"}, "ground_state": {"method": "r²SCAN", "program": "dft", "energy_above_hull_meV_per_atom": 24}, "notes_on_the_results": {"notes": ["By their coarse meshes of k-points, the list's energies can be several meV off.", "This is the lowest state found from 18 collinear starts. The list's distances and energies, per Re, are from rougher runs with fewer k-points, on the structure relaxed from parallel spins. With the full k-points, and relaxed only where that promised a gain, the best other state lies 1.7 meV per Re higher. The list leaves out further states, from +4.2 up.", "Without a U, the gap in r²SCAN of a compound with moments on an open d shell can be several times too narrow."]}}